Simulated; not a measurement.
{"formula": "Cs3LaY2S6", "space_group": "C2/m", "property": "spin–orbit splittings at the band edges", "method": {"name": "r²SCAN with spin–orbit coupling", "program": "dft", "known_error": "In our tests on 11 semiconductors with no atom heavier than tellurium, r²SCAN's split-off energies were typically 5% under the measured ones (in Carrier and Wei, arXiv:cond-mat/0403409), while its gaps are usually too narrow, and its spin splittings have had only one test against measurement (Sakano et al., arXiv:1205.3005)."}, "notes": ["The bands, and so the gap, were made self-consistent with spin–orbit coupling, with no atom moved.", "The crystal has an inversion, which with time reversal keeps every level twofold, so no band's spins are split.", "Coordinates of k are in the reciprocal axes of the conventional cell.", "The remaining notes are on the crystal's structure and ground state.", "The gap in r²SCAN+rVV10 is typically 20 to 30% too narrow, by our tests."], "values": {"r²SCAN_gap_without_the_coupling_eV": 2.62, "r²SCAN_gap_with_the_coupling_eV": 2.58, "valence_top_at": "Γ", "conduction_bottom_at": "zone-boundary point k = (0, 1, 0)", "valence_split_off_energy_eV": 0.11, "valence_spin_splitting_meV": 0, "valence_spin_splitting_coefficient_α_eV_Å": 0, "conduction_spin_splitting_meV": 0, "conduction_spin_splitting_coefficient_α_eV_Å": 0}, "structure": {"cell": {"a": 7.179, "b": 12.434, "c": 8.376, "beta": 106.6}, "sites": [["Cs", "2a", 0, 0, 0], ["Cs", "4g", 0, 0.3354, 0], ["La", "2d", 0, 0.5, 0.5], ["Y", "4h", 0, 0.1668, 0.5], ["S", "4i", 0.2156, 0, 0.6843], ["S", "8j", 0.2348, 0.327, 0.6854]], "relaxed_in": "r²SCAN+rVV10", "starting_structure": "a calculated one from the Alexandria database"}, "ground_state": {"method": "r²SCAN+rVV10", "program": "dft", "energy_above_hull_meV_per_atom": 8, "magnetic_order": "none"}, "notes_on_the_results": {"notes": ["Without the coupling, the valence edge at Γ has three levels within 93 meV. With it, the second pair of levels there lies 47 meV lower than the first, and the third 164 meV lower. That fits one threefold level which the crystal field has split, with a split-off energy of 114 meV, though the levels' orbitals weren't examined.", "Without the coupling, the conduction edge isn't a threefold level that lies clear of the other bands, so it gets no split-off energy."]}, "run_times": {"this_property": ["r²SCAN single point, 2 runs (12 atoms): 10 s (24 k-points) and 36 s (108 k-points) on 4 vCPUs (Intel Xeon).", "r²SCAN single point with band energies, 2 runs (12 atoms, 24 k-points): 6 s (bands at 51 k-points) and 8 s (bands at 77 k-points) on 16 vCPUs (AMD EPYC).", "r²SCAN single point with band energies (12 atoms, 24 k-points, bands at 36 k-points): 18 s on 4 vCPUs (Intel Xeon).", "r²SCAN+SOC single point with band energies (12 atoms, 24 k-points, with a search for the band edges over many further k-points): 21 s on 16 vCPUs (AMD EPYC).", "Together these used 14 vCPU-minutes."]}}